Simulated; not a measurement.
{"formula": "Pd3Bi2", "space_group": "Ibam", "property": "plasma frequency and Fermi velocity", "method": {"name": "r²SCAN", "program": "The DFT code and BoltzTraP2 26.3.1", "known_error": "In our tests on 28 metals, its plasma frequencies missed the measured ones by 13% in the median and were mostly too high, most of all in the magnets Fe and FeSn, at 1.7 and 2.6 times the measured."}, "notes": ["BoltzTraP2 interpolated the bands from 1124 irreducible k-points. The sums over the Fermi surface are at 300 K, without spin–orbit coupling. The plasma frequency is Drude's, unscreened. All electrons are taken to have one mean free path λ, which isn't calculated. Correlations that make electrons heavier are left out."], "values": {"plasma_frequency_eV": 4.19, "rms_fermi_velocity_1e5_m_per_s": 6.12, "resistivity_times_mean_free_path_1e-16_ohm_m2": 19.3, "lowest_plasma_frequency_eV": 3.8, "highest_plasma_frequency_eV": 4.76, "resistivity_times_mean_free_path_along_best_axis_1e-16_ohm_m2": 16.4, "resistivity_times_mean_free_path_along_worst_axis_1e-16_ohm_m2": 22.0}, "structure": {"cell": {"a": 6.678, "b": 11.363, "c": 5.437}, "sites": [["Pd", "4a", 0, 0, 0.25], ["Pd", "8j", 0.1423, 0.4032, 0], ["Bi", "8j", 0.2444, 0.1552, 0]], "relaxed_in": "r²SCAN", "starting_structure": "a calculated one from the Alexandria database"}, "ground_state": {"method": "r²SCAN", "program": "dft", "energy_above_hull_meV_per_atom": 17, "magnetic_order": "none"}, "notes_on_the_results": {"notes": ["The plasma frequency is 4.76 eV along b, 3.94 along a and 3.80 along c, with a root mean square of 4.19. On their own k-mesh, these sums have 0.37 states per eV and atom at the Fermi level.", "The resistivity times λ is 16.4 × 10⁻¹⁶ Ω m² along b, 20.2 along a and 22.0 along c, with a harmonic mean of 19.3."]}, "run_times": {"this_property": ["r²SCAN single point with band energies, 8 runs (10 atoms, 240 k-points): from 12 s (bands at 77 k-points) to 29 s (bands at 485 k-points) on 16 vCPUs (AMD EPYC), summing to 2.7 min.", "BoltzTraP2, band interpolation and Boltzmann transport, 4 runs (10 atoms, 6 bands): from 5 s (77 irreducible k-points) to 11 s (1,124 irreducible k-points) on 4 vCPUs (AMD EPYC), summing to 29 s.", "Together these used 45 vCPU-minutes."]}}